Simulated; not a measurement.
{"formula": "Ir5BeGa4", "space_group": "P4/mmm", "property": "Mössbauer parameters", "of": {"nucleus": "193Ir"}, "method": {"name": "r²SCAN", "program": "dft", "known_error": "These runs use's own PAW data, which differ from the ground state's."}, "notes": ["Spin–orbit coupling is left out, which can move the gradients at and beside Ir. In our tests it moved some heavy elements' by next to nothing, and Bi's in Bi₂Se₃ by over half."], "values": {"sites": {"Ir1": {"isomer_shift_mm_per_s": -1.19, "quadrupole_splitting_mm_per_s": 0.8, "Vzz_1e21_V_per_m2": 5.22, "asymmetry": 0, "Vzz_axis": "along c"}, "Ir2": {"isomer_shift_mm_per_s": -1.17, "quadrupole_splitting_mm_per_s": 0.6, "Vzz_1e21_V_per_m2": 3.88, "asymmetry": 0, "Vzz_axis": "along c"}, "Ir3": {"isomer_shift_mm_per_s": -0.79, "quadrupole_splitting_mm_per_s": -0.49, "Vzz_1e21_V_per_m2": -3.16, "asymmetry": 0, "Vzz_axis": "along c (towards a neighbouring Ir)"}}, "mean_isomer_shift_mm_per_s": -1.02}, "structure": {"cell": {"a": 2.979, "c": 14.926}, "sites": [["Ir", "1a", 0, 0, 0], ["Ir", "2g", 0, 0, 0.2047], ["Ir", "2g", 0, 0, 0.4087], ["Be", "1d", 0.5, 0.5, 0.5], ["Ga", "2h", 0.5, 0.5, 0.1034], ["Ga", "2h", 0.5, 0.5, 0.311]], "relaxed_in": "r²SCAN", "starting_structure": "a calculated one from the Alexandria database"}, "ground_state": {"method": "r²SCAN", "program": "dft", "energy_above_hull_meV_per_atom": 2, "magnetic_order": "none"}, "notes_on_the_results": {"notes": ["The parameters are for atoms at rest. Velocities are for the γ ray of 73 keV. The splitting has the sign of eQVzz, for the ground level's tabulated quadrupole moment Q of +751 mb (Stone, IAEA, INDC(NDS)-0833, 2021). A site's number counts its element's sites in the structure's order.", "By Löwdin's projections in the DFT code, Ir1's d orbitals hold 8.14 electrons, and dxy + dx²−y² − (dxz + dyz)/2 − dz² is +0.01, with z along the axis of Vzz; Ir2's d orbitals hold 8.14 electrons, and dxy + dx²−y² − (dxz + dyz)/2 − dz² is +0.01, with z along the axis of Vzz; Ir3's d orbitals hold 8.06 electrons, and dxy + dx²−y² − (dxz + dyz)/2 − dz² is −0.01, with z along the axis of Vzz. These counts move charge from anions to cations, so they compare only between sites with like neighbours, and to about 0.03 electron. A positive imbalance makes Vzz more positive, but uneven p orbitals, which aren't counted, often outweigh it.", "The isomer shift is against Ir metal, from the density at the nucleus by a straight line that is fitted to the measured shifts of 7 sites. So few sites make the known error itself unsure, and five of them are complex ions, which we calculated in salts of our own choice."]}, "run_times": {"this_property": ["r²SCAN single point with electric field gradients (10 atoms, 2,888 k-points): 93 s on 4 vCPUs (Intel Xeon).", "r²SCAN single point with electric field gradients on a coarser k-mesh as a check (10 atoms, 1,350 k-points): 33 s on 4 vCPUs (Intel Xeon).", "r²SCAN single point (10 atoms, 676 k-points): 22 s on 4 vCPUs (Intel Xeon).", "Together these used 9.9 vCPU-minutes."]}}